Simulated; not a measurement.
{"formula": "MnPtS4", "space_group": "C2/m", "property": "electronic permittivity and Born charges", "method": {"name": "HSE06 perturbation theory, with the ions held, on the structure from r²SCAN+rVV10, in its magnetic order", "program": "dft", "known_error": "In our tests of HSE06 on 15 magnetic insulators, beside four in which it gave no value or didn't finish, the electronic permittivity was typically 6% from the measured one, and no crystal's mean error was much over 10%, except in two compounds of Eu, whose values were 20 and 51% too high, but no tested crystal was made of layers or chains."}, "notes": ["The indices and the reflectance, at normal incidence, hold well below the gap and above the vibrations, and the polarisability is by Clausius and Mossotti's relation. A single permittivity is a mean over directions, and the single index and the reflectance follow from the mean electronic permittivity. The principal indices are listed lowest first, and the birefringence is their spread.", "Tensors have x along a and y in the plane of a and b, and a Born tensor is that of the atom at its site's listed position, with a row for each direction of the field. An element's sites are numbered in the structure's order.", "The structure's stability wasn't tested in HSE06.", "The values leave out spin–orbit coupling.", "The remaining notes are on the crystal's structure and ground state.", "Without a U, the gap in r²SCAN+rVV10 of a compound with moments on an open d shell can be several times too narrow.", "r²SCAN+rVV10 can choose the wrong magnetic order, or give one to a crystal that really has none."], "caution": "Some of these results are doubtful; see the notes after them.", "values": {"electronic_permittivity": 13.3, "refractive_index": 3.65, "principal_refractive_indices": [2.643, 4.045, 4.073], "birefringence": 1.431, "reflectance_below_the_gap": 0.325, "electronic_polarisability_Å3_per_formula_unit": 21.7, "electronic_permittivity_tensor": [[9.1, 0, -3.92], [0, 16.6, 0], [-3.92, 0, 14.2]], "born_charges_e": [{"site": "Mn", "mean": 3.19, "tensor": [[1.25, 0, -1.75], [0, 4.82, 0], [-1.78, 0, 3.48]]}, {"site": "Pt", "mean": 2.06, "tensor": [[0.95, 0, -1.38], [0, 2.84, 0], [-1.45, 0, 2.37]]}, {"site": "S1", "mean": -1.16, "tensor": [[-0.57, 0, 0.74], [0, -1.49, 0], [0.92, 0, -1.42]]}, {"site": "S2", "mean": -1.46, "tensor": [[-0.53, 0, 0.82], [0, -2.34, 0], [0.7, 0, -1.51]]}]}, "structure": {"cell": {"a": 12.449, "b": 3.458, "c": 5.957, "beta": 118.3}, "sites": [["Mn", "2a", 0, 0, 0], ["Pt", "2d", 0, 0.5, 0.5], ["S", "4i", 0.117, 0, 0.4457], ["S", "4i", 0.3829, 0, 0.0453]], "relaxed_in": "r²SCAN+rVV10", "starting_structure": "a calculated one from the Alexandria database"}, "ground_state": {"method": "r²SCAN+rVV10", "program": "dft", "energy_above_hull_meV_per_atom": 28, "magnetic_order": "antiferromagnetic"}, "notes_on_the_results": {"notes": ["Those differ slightly, which adds to the error of any difference between the runs, and can by itself fail a check.", "The field's first k-mesh was too coarse, so HSE06's response is from a finer one.", "Light that passes straight through the layers has indices of 4.045 and 4.073, which differ by 0.028.", "Where the gap without exact exchange is narrow or closed, as it is here, HSE06's electronic permittivity can be far off."]}, "run_times": {"this_property": ["HSE06 single point (12 atoms, 40 k-points, spin-polarised): 39 s on 16 vCPUs (Intel Xeon).", "HSE06 DFPT permittivity and Born charges with their ground state (12 atoms, 40 k-points, spin-polarised): 44 min on 32 vCPUs (Intel Xeon).", "PBEsol+U single point, 12 runs (12 atoms, spin-polarised): from 8 s to 16 s (both of those: 54 k-points) on 4 vCPUs, summing to 2.3 min.", "PBEsol+U single point (12 atoms, 225 k-points, spin-polarised): 11 s on 16 vCPUs (Intel Xeon).", "PBEsol+U search for the lowest filling of the orbitals, 2 runs (12 atoms, 24 k-points, spin-polarised, light settings): 8 to 10 s each on 4 vCPUs.", "PBEsol+U single point with band energies, 3 runs (12 atoms, 225 k-points, spin-polarised): from 13 s (bands at 10 k-points) to 26 s (bands at 207 k-points) on 16 vCPUs (Intel Xeon), summing to 54 s.", "HSE06 DFPT permittivity and Born charges with their ground state (12 atoms, 180 k-points, further k-points of its own for the field's response, spin-polarised): 70 min on 32 vCPUs (Intel Xeon).", "Together these used 62 vCPU-hours."]}}